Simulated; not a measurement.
{"formula": "Zn2Ga2O5", "space_group": "R3m", "property": "Bader charges", "method": {"name": "r²SCAN, with Bader's analysis of the density", "program": "our DFT code", "known_error": "In our tests on over 100 crystals, our DFT code's and VASP's mean charges of an element differed by 0.01 e in the median, and by about 0.3 e at most, in perchlorates, where our DFT code's match a calculation with all the electrons."}, "notes": ["A Bader charge is not an oxidation state: in a salt it's usually smaller, and in an alloy it also counts how the atoms share the space.", "Our own script averages the atoms' charges, and gives any maximum of the density on a bond between two like atoms of a non-metal or metalloid to those atoms.", "The remaining notes are on the crystal's structure and ground state.", "The gap of an oxide of Zn, Cd, In or tetravalent Sn in r²SCAN is often half the real one."], "values": {"mean_charges_e": {"Zn": 1.3, "Ga": 1.97, "O": -1.31}, "mean_basin_volumes_Å3": {"Zn": 10.1, "Ga": 7.8, "O": 12.4}}, "structure": {"cell": {"a": 3.176, "c": 33.635}, "sites": [["Zn", "3a", 0, 0, 0], ["Zn", "3a", 0, 0, 0.1598], ["Ga", "3a", 0, 0, 0.4133], ["Ga", "3a", 0, 0, 0.5798], ["O", "3a", 0, 0, 0.08], ["O", "3a", 0, 0, 0.2183], ["O", "3a", 0, 0, 0.3538], ["O", "3a", 0, 0, 0.4728], ["O", "3a", 0, 0, 0.9415]], "relaxed_in": "r²SCAN", "starting_structure": "a calculated one from the Alexandria database"}, "ground_state": {"method": "r²SCAN", "program": "our DFT code", "energy_above_hull_meV_per_atom": 89, "magnetic_order": "none"}, "run_times": {"this_property": ["Our DFT code, r²SCAN single point with Bader charges (9 atoms, 432 k-points): 12 s on 4 vCPUs (AMD EPYC)."]}}